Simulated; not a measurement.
{"formula": "CaMnGe2O6", "space_group": "C2/c", "property": "magnetic ordering temperature, exchange couplings and magnons", "method": {"name": "r²SCAN+U (U = 1.7 eV on Mn) fit to collinear orders' energies, with a classical Monte Carlo", "program": "The DFT code and UppASD 6.0.2", "known_error": "On oxides and fluorides with a U it was mostly too low, and came within a quarter of the measured ordering temperature for 7 of 9 in our first test but only 1 of 11 in a second, where it gave 0.1 to 2 times the measured one, and it was far too high for a ferromagnetic iodide."}, "notes": ["The couplings are from the energies of collinear orders, with the relaxed crystal held. 12 runs were made, in cells of up to 80 atoms. The k-meshes have 12 to 20 points.", "The magnons are from linear spin-wave theory without anisotropy.", "The Curie–Weiss temperature is much rougher than an ordering temperature, and can have the wrong sign where couplings compete.", "A coupling's neighbours are the number of such pairs that an atom of its first site has, on average.", "With the same couplings, quantum spins S would have mean-field and Curie–Weiss temperatures (S + 1)/S times as large as these classical ones.", "With a U the couplings and magnons may still be too strong. Classical spins order too low, which can hide that in the temperature.", "The remaining notes are on the crystal's structure and ground state.", "In our tests on oxides of divalent Mn or Ni, the gap in r²SCAN with a U was mostly too narrow, by up to 1.8 eV.", "r²SCAN+U can choose the wrong magnetic order, or give one to a crystal that really has none."], "values": {"neel_temperature_K": 13, "mean_field_temperature_K": 28, "curie_weiss_temperature_K": -39, "model_keeps_the_order": true, "magnon_bandwidth_meV": 3.5, "fastest_magnon_speed_km_per_s": 1.5, "slowest_magnon_speed_km_per_s": 0.55, "mean_spins_with_what_they_induce_μB": {"Mn": 5.0}, "chief_couplings": [{"pair": "Mn–Mn", "distance_Å": 3.19, "neighbours": 2, "spins": "opposed", "J_meV": -2.86}, {"pair": "Mn–Mn", "distance_Å": 5.46, "neighbours": 2, "spins": "parallel", "J_meV": 0.03}, {"pair": "Mn–Mn", "distance_Å": 5.96, "neighbours": 2, "spins": "opposed", "J_meV": -1.4}, {"pair": "Mn–Mn", "distance_Å": 6.87, "neighbours": 4, "spins": "parallel", "J_meV": -0.38}, {"pair": "Mn–Mn", "distance_Å": 7.02, "neighbours": 2, "spins": "opposed", "J_meV": -0.09}]}, "structure": {"cell": {"a": 10.294, "b": 9.107, "c": 5.465, "beta": 104.16}, "sites": [["Ca", "4e", 0, 0.1938, 0.25], ["Mn", "4e", 0, 0.5909, 0.25], ["Ge", "8f", 0.2139, 0.098, 0.7667], ["O", "8f", 0.1133, 0.4033, 0.1426], ["O", "8f", 0.1338, 0.2569, 0.6477], ["O", "8f", 0.1432, 0.0324, 0.0171]], "relaxed_in": "r²SCAN+U (U = 1.7 eV on Mn)", "starting_structure": "a calculated one from the Materials Project"}, "ground_state": {"method": "r²SCAN+U", "program": "dft", "energy_above_hull_meV_per_atom": 0, "magnetic_order": "antiferromagnetic"}, "notes_on_the_results": {"notes": ["They are fitted to E = −Σ J e·e over pairs of unit vectors, so a positive J favours parallel spins. There are 5 couplings, out to 7.0 Å, which take in those of longer bonds. The fit misses the energies by 0.01 meV per spin, where those energies span 8.7 meV per spin.", "All of one atom's couplings add up to: Mn +7.25 meV. In such a sum each counts as positive where it favours this order. In the model, parallel spins lie 8.7 meV per spin above this order, with the structure held.", "In the model this order is stable against every small turn, so no spiral, canting or other order lies lower.", "The remaining notes are on the crystal's structure and ground state.", "The crystal's relaxation began in space group P2_1/c with 40 atoms in the primitive cell, and ended within 0.03 Å of the higher symmetry of space group C2/c."]}, "run_times": {"this_property": ["r²SCAN+U single point, 12 runs (spin-polarised): from 20 s (40 atoms, 20 k-points) to 48 s (80 atoms, 12 k-points) on 16 vCPUs, summing to 6.0 min.", "UppASD, classical Heisenberg Monte Carlo temperature scan with the model's ground state and spin waves (4 spins and 24 couplings per cell, supercells of some thousands of spins): 33 s on 16 vCPUs (AMD EPYC).", "Together these used 1.7 vCPU-hours."]}}